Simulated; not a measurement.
{"property": "adsorption energy", "adsorbate": "SiMe3(NEt2)", "adsorbate_name": "(diethylamino)trimethylsilane", "adsorbate_formula": "C7H19NSi", "surface": "bare Mo(110)", "series": ["Adsorption of trimethylsilyl compounds, Me3SiX, on bare Mo(110), changing the group X", "Adsorption of SiMe3(NEt2) on the close-packed faces of bare metals, changing the metal", "Adsorption of SiMe3(NEt2) on the metals, nitrides and oxides that meet in selective deposition, changing the surface"], "definition": "The energy of the slab with one adsorbate, less those of the relaxed clean slab and the free adsorbate, so that a negative one means binding. It has no zero-point, thermal or spin–orbit term.", "method": "Plane-wave PAW DFT, with a dipole correction and Gaussian smearing of 0.2 eV, extrapolated to none. r²SCAN+rVV10 relaxed the slabs at a cutoff of 570 eV with a Γ-centred 3×3 mesh. rev-vdW-DF2 and vdW-DF2 each relaxed the lowest structure and its references again, with no search of its own (so a looser form may be lower in it) and with the slab scaled to its own lattice, at 510 eV (570 for vdW-DF2). The free adsorbate is in a box, at Γ with 0.01 eV of smearing, relaxed from a conformer that the learned potential OrbMol chose. The DFT code's cutoffs are the middle of a smooth edge, and its single points have its search for lower electronic states. The slab's runs have no spin.", "slab": "The slab was cut from the bulk crystal, with 4 atomic layers. The lowest 2 are held at the bulk's places. Its cell has 64 Mo, and one adsorbate on one side, which is 0.89 per nm².", "search": "The learned potential PET-MAD with D3 and another learned potential proposed poses from 240 starts and 48 further moves. DFT took a few steps in 10 trials, and went on to relax 4. The search was for the whole molecule, and didn't look for its reactions, whose products may lie much lower. Starts were put in contact, so a barrier may lie between the gas and a structure here.", "known_errors": "Against 16 measured energies of NH₃ and small organic molecules on Cu, Ag, Au and Pt, r²SCAN+rVV10 failed our check. It missed them by 0.22 eV on average (31% of their mean), always binding too strongly, and changes between like cases by 0.22 eV (42%). The other methods' errors in the energies were 11% in rev-vdW-DF2, 34% in vdW-DF2 and 55% in RPBE (4 cases). None of those adsorbates had Si. Against the RPA on its own structures, on Cu, Ru, Mo and TiN, r²SCAN+rVV10 bound molecules more strongly by 0.42 eV on average (44%, in 38 cases), and atoms and radicals by 0.45 eV (12%, in 17). rev-vdW-DF2 did so by 21% and 13%. In 70 random cases, two searches that were at least as thorough as this one differed by over 0.05 eV in five (by up to 1.2 eV, or about 50%), and in a sixth only one of them found a minimum with the molecule whole. So a lower structure is missed in a few per cent or more. In 25 cases, 1.3 to 2 times the area moved the energy by 0.02 eV on average (1%), and 0.19 at most. On ten metallic faces two more held layers moved CO's and O's energies by 0.06 eV on average (2%), and by 0.13 at most.", "adsorption_energy_eV": {"r²SCAN+rVV10": -1.18, "rev-vdW-DF2": -0.96, "vdW-DF2": -0.58}, "agreement": "The 3 functionals agree on the sign. They span 0.60 eV, or 51% of r²SCAN+rVV10's value.", "log10_of_the_desorption_rate_per_s": {"about": "Only an estimate, which takes the binding energy for the barrier. Its prefactor of 1e16 per second is assumed, and could be off by two or three powers of ten. Each 0.1 eV of error in the energy is about another, and r²SCAN+rVV10 mostly binds too strongly, so the true rate is probably higher, and may lie outside the range. A reaction may come first.", "150 °C": {"r²SCAN+rVV10": 2, "range_over_the_functionals": [2, 9]}, "300 °C": {"r²SCAN+rVV10": 6, "range_over_the_functionals": [6, 11]}}, "in_r²SCAN+rVV10": {"geometry": {"about": "A bond here is a distance within 0.4 Å of the sum of two covalent radii, or 0.3 Å with H.", "binding": "Its N is bonded to 1 Mo of the surface.", "bonds_to_the_surface": {"adsorbate N (which had bonds to 2 C and 1 Si) to surface Mo": {"ang": [2.62], "bond_index_ICOBI": [0.23]}}, "height_of_its_lowest_N_over_the_outermost_Mo_ang": 2.68, "its_most_changed_bonds_free_and_adsorbed_ang": {"Si–N": [[1.728, 1.816]], "C–N": [[1.454, 1.488], [1.457, 1.488]], "C–H": [[1.096, 1.123], [1.098, 1.112], [1.091, 1.103], [1.092, 1.099]]}, "angles_free_and_adsorbed_deg": {"at its bonded N": [[114.7, 119.6, 123.7], [108.2, 112.4, 112.7]]}, "largest_move_in_the_slab_but_for_H_ang": {"Mo": 0.12}, "shortest_distance_to_its_periodic_images_ang": 4.2}, "parts_of_the_energy_eV": {"straining_the_slab": 0.1, "straining_the_adsorbate": 0.44, "between_its_periodic_images_without_the_slab": -0.01, "joining_the_two_in_those_shapes": -1.71}, "rVV10's_term_within_the_whole_eV": -0.85, "bader_charges_e": {"net_on_the_adsorbate's_atoms": -0.14, "at_its_closest_bonds_before_and_after": {"adsorbate N (which had bonds to 2 C and 1 Si)": [-1.53, -1.43], "surface Mo": [-0.07, 0.13]}}, "dipole_of_the_free_adsorbate_debye": 0.35, "work_function_clean_and_covered_eV": [4.74, 3.29], "d_band_centre_of_the_clean_site_from_the_fermi_level_eV": {"Mo": -0.22}, "other_relaxed_structures": [{"binding": "Its N is bonded to 1 Mo of the surface.", "closest_bonds": ["adsorbate N (which had bonds to 2 C and 1 Si) to surface Mo, 2.60 Å"], "energy_from_the_same_zero_eV": -1.15}, {"binding": "Its H is near enough to the surface's Mo for a long or partial bond.", "closest_bonds": ["adsorbate H (which had bonds to 1 C) to surface Mo, 2.18 Å"], "energy_from_the_same_zero_eV": -1.13}], "structure": {"about": "In Å, from the slab's nearest atom, with z along the outward normal.", "cell_ang": [[10.891, 0.0, 0.0], [-3.63, 10.268, 0.0], [0.0, 0.0, 28.0]], "adsorbate": ["Si 1.82 -2.96 3.71", "C 1.27 -3.00 5.51", "H 0.40 -3.64 5.69", "H 1.05 -2.01 5.92", "H 2.10 -3.42 6.09", "C 2.26 -4.72 3.25", "H 2.17 -5.39 4.11", "H 1.61 -5.15 2.47", "H 3.29 -4.78 2.88", "C 3.31 -1.85 3.60", "H 3.66 -1.69 2.57", "H 4.14 -2.32 4.13", "H 3.15 -0.86 4.04", "C -0.97 -4.33 3.12", "C -0.84 -2.83 3.03", "N 0.50 -2.29 2.67", "C 0.43 -0.80 2.72", "C 0.16 -0.09 4.04", "H -0.46 -4.75 3.99", "H -2.02 -4.61 3.17", "H -0.52 -4.83 2.25", "H -1.57 -2.43 2.29", "H -1.17 -2.40 3.98", "H 1.36 -0.41 2.30", "H -0.43 -0.52 2.06", "H -0.76 -0.43 4.53", "H 0.99 -0.19 4.74", "H 0.04 0.97 3.82"], "nearest_atoms_of_the_slab": ["Mo 0.00 0.00 0.00", "Mo -0.90 -5.16 -0.02", "Mo -1.83 -2.57 -0.04", "Mo 1.84 -5.14 0.00", "Mo 0.93 -2.60 0.11", "Mo 3.65 -2.56 -0.02", "Mo 2.77 0.01 -0.04", "Mo -2.73 0.00 -0.02", "Mo 4.57 -5.14 -0.02", "Mo 5.47 -0.01 0.00", "Mo -3.63 -5.15 -0.01", "Mo 0.02 -7.72 -0.01", "Mo -0.89 2.56 -0.02", "Mo -4.53 -2.57 -0.02", "Mo 1.83 2.57 -0.01"]}}, "as_the_other_functionals_relaxed_it": {"rev-vdW-DF2": {"lattice_longer_by_percent": 0.1, "binding": "1 of its H is bonded to 1 Mo of the surface; its N is bonded to 1 Mo of the surface.", "bond_from_its_H_to_Mo_ang": 2.15}, "vdW-DF2": {"lattice_longer_by_percent": 2.7, "binding": "No atom of it is within bonding distance of the surface, and it has no ordinary hydrogen bond.", "distance_from_its_H_to_Mo_ang": 2.56}}, "orbital_levels_from_the_vacuum_eV": {"about": "An empty level within 1.2 eV of the vacuum is left out.", "r²SCAN+rVV10": {"free_adsorbate": {"highest_filled": -4.85}}}, "runs_below": "They are those on the slab with its adsorbate, and any that ran out of memory. The references' had like inputs, and are left out with their warnings. The first steps were stopped after six on purpose, which the DFT code can call a failure.", "run_times": ["relaxations with a learned potential, and not DFT (92 atoms): 27 s on one shared H100.", "search for poses with the learned potential PET-MAD-S 1.6.0 and D3 (92 atoms): 1,081 s on 16 vCPUs (AMD EPYC).", "r²SCAN+rVV10 first steps from several poses in the DFT code, 3 runs (92 atoms): 1,765 to 2,685 s each on 8 vCPUs (AMD EPYC).", "r²SCAN+rVV10 relaxation, 4 runs (92 atoms): 772 to 1,794 s each on 8 vCPUs (AMD EPYC).", "run in the DFT code that needed more memory, 3 runs: 310 to 924 s each on 8 vCPUs (AMD EPYC).", "r²SCAN+rVV10 single point (92 atoms): 601 s on 16 vCPUs (AMD EPYC).", "r²SCAN+rVV10 single point, 2 runs (92 atoms): 493 to 557 s each on 8 vCPUs (AMD EPYC).", "rev-vdW-DF2 relaxation (92 atoms): 1,582 s on 8 vCPUs (AMD EPYC).", "rev-vdW-DF2 single point (92 atoms): 159 s on 8 vCPUs (AMD EPYC).", "vdW-DF2 relaxation (92 atoms): 719 s on 16 vCPUs (AMD EPYC).", "vdW-DF2 single point (92 atoms): 92 s on 16 vCPUs (AMD EPYC)."]}